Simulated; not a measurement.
{"formula": "Cs4AgAuAs2", "space_group": "C2/m", "property": "spin–orbit splittings at the band edges", "method": {"name": "r²SCAN with spin–orbit coupling", "program": "dft", "known_error": "In our tests on 11 semiconductors with no atom heavier than tellurium, r²SCAN's split-off energies were typically 5% under the measured ones (in Carrier and Wei, arXiv:cond-mat/0403409), while its gaps are usually too narrow, and its spin splittings have had only one test against measurement (Sakano et al., arXiv:1205.3005)."}, "notes": ["The bands, and so the gap, were made self-consistent with spin–orbit coupling, with no atom moved.", "The crystal has an inversion, which with time reversal keeps every level twofold, so no band's spins are split.", "Coordinates of k are in the reciprocal axes of the conventional cell."], "caution": "The crystal's structure or ground state is in some doubt; see the notes after the results.", "values": {"r²SCAN_gap_without_the_coupling_eV": 1.12, "r²SCAN_gap_with_the_coupling_eV": 1.08, "valence_top_at": "Γ", "conduction_bottom_at": "zone-boundary point k = (0.5, 0.5, 0)", "valence_spin_splitting_meV": 0, "valence_spin_splitting_coefficient_α_eV_Å": 0, "conduction_spin_splitting_meV": 0, "conduction_spin_splitting_coefficient_α_eV_Å": 0}, "structure": {"cell": {"a": 7.983, "b": 11.017, "c": 6.422, "beta": 90.19}, "sites": [["Cs", "8j", 0.1493, 0.329, 0.7481], ["Ag", "2a", 0, 0, 0], ["Au", "2c", 0, 0, 0.5], ["As", "4i", 0.2428, 0, 0.748]], "relaxed_in": "r²SCAN+rVV10", "starting_structure": "a calculated one from the Open Quantum Materials Database"}, "ground_state": {"method": "r²SCAN+rVV10", "program": "dft", "energy_above_hull_meV_per_atom": 0, "magnetic_order": "none"}, "notes_on_the_results": {"notes": ["Without the coupling, neither edge is a threefold level that lies clear of the other bands, so no split-off energy is given.", "The remaining notes are on the crystal's structure and ground state.", "At its size, the gap in r²SCAN+rVV10 is typically 20 to 40% too narrow, by our tests, and can be under half the real one."]}, "run_times": {"this_property": ["r²SCAN single point, 2 runs (8 atoms): 11 s (36 k-points) and 26 s (144 k-points) on 4 vCPUs (Intel Xeon).", "r²SCAN single point with band energies, 2 runs (8 atoms, 36 k-points): 14 s (bands at 27 k-points) and 34 s (bands at 76 k-points) on 4 vCPUs (Intel Xeon).", "r²SCAN+SOC single point with band energies (8 atoms, 36 k-points, with a search for the band edges over many further k-points): 7 s on 16 vCPUs (AMD EPYC).", "Together these used 7.5 vCPU-minutes."]}}